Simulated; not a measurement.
{"formula": "K2CeSc2Se6", "space_group": "C2/m", "property": "band gap under pressure", "method": {"name": "r²SCAN+rVV10, from cells of slightly less and more volume with the shape and atoms relaxed, at 0 K", "program": "dft", "known_error": "In our tests of r²SCAN on nine mostly stiff crystals without moments, the gap's dE/d ln V was on average 1.0 eV from the measured one and its dE/dP 7 meV per GPa, though a soft crystal's error per GPa can be many times that."}, "notes": ["The remaining notes are on the crystal's structure and ground state.", "r²SCAN leaves the 4f electron of trivalent Ce at the Fermi level, which can make an insulator a metal. A partly filled 4f shell has several states in r²SCAN, and a calculation can end in one that is up to 0.1 eV per atom above the lowest."], "caution": "Some of these results are doubtful; see the notes after them.", "structure": {"cell": {"a": 6.902, "b": 12.05, "c": 8.007, "beta": 106.48}, "sites": [["K", "4g", 0, 0.164, 0], ["Ce", "2c", 0, 0, 0.5], ["Sc", "4h", 0, 0.333, 0.5], ["Se", "4i", 0.2823, 0, 0.3015], ["Se", "8j", 0.2375, 0.1726, 0.6979]], "relaxed_in": "r²SCAN+rVV10", "starting_structure": "a calculated one from the Alexandria database"}, "values": {"gap_slope_with_pressure_meV_per_GPa": 11.9, "gap_slope_with_log_volume_eV": -0.4, "least_direct_gap_slope_with_log_volume_eV": -0.49, "hydrostatic_bulk_modulus_GPa": 33.6}, "ground_state": {"method": "r²SCAN+rVV10", "program": "dft", "energy_above_hull_meV_per_atom": 33, "band_gap_eV": 1.04, "magnetic_order": "none"}, "notes_on_the_results": {"notes": ["With 2% less and more volume (steps of 0.02 in ln V), and the shape and atoms relaxed, the pressure changes by +0.70 and −0.64 GPa, which is a bulk modulus of 33.6 GPa. Each 1% of volume changes a by 0.25%, b by 0.24% and c by 0.50%, and the angles too.", "The r²SCAN+rVV10 gap changes by +8 meV when squeezed and by −8 meV when stretched, so dE/d ln V is −0.40 eV and dE/dP is 11.9 meV per GPa.", "The least direct gap changes by +10 meV when squeezed and by −10 meV when stretched, so its dE/d ln V is −0.49 eV and its dE/dP is 14.6 meV per GPa.", "A slope of under 1 eV in the volume is within the method's error, so even its sign is unsure.", "The remaining notes are on the crystal's structure and ground state.", "At its size, the gap in r²SCAN+rVV10 is typically 20 to 40% too narrow, by our tests, and can be under half the real one.", "Its Ce comes out tetravalent, with no moment, which is doubtful in a compound without N, O, F or Cl: in our tests Ce was trivalent in all 30 such compounds that had a gap and a measured structure, though most of their formulas ask for that. So the real crystal, if it exists, may have moments on Ce, and then a narrower gap or none, whatever the method's usual error."]}, "run_times": {"this_property": ["r²SCAN+rVV10 relaxation in a fixed cell, 7 runs (11 atoms, 120 k-points): from 11 s (1 step) to 54 s (3 steps) on 16 vCPUs (Intel Xeon), summing to 3.0 min.", "r²SCAN+rVV10 single point with band energies, 3 runs (11 atoms, 30 k-points, bands at 44 k-points): 7 to 9 s each on 16 vCPUs (Intel Xeon), summing to 24 s.", "Together these used 55 vCPU-minutes."]}}